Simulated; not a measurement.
{"formula": "HfZrO4", "space_group": "P2_1", "property": "phonon-limited carrier mobility", "of": {"carriers": "holes"}, "method": {"name": "Iterated Boltzmann equation with all phonons and electron–phonon matrix elements in PBEsol at the structure given, dipoles and quadrupoles included, on bands that our own script fitted to HSE06's, with spin–orbit coupling in the bands but not in the permittivities", "program": "ABINIT 10.8.3, and our DFT code for HSE06's bands", "known_error": "It leaves out defects, dopants, polarons and two-phonon scattering, and our tests, in which ten mobilities came out 0.7 to 3.2 times those measured, had no carriers as slow as these."}, "notes": ["The mobility is the ordered model's. Order can split the bands' edges, and scattering by disorder is left out, so the disordered alloy's may be several times lower.", "The conductivity mass is the harmonic mean over three axes.", "Values without an axis are means over directions.", "The acoustic phonons' share is that of the resistivity's mean over directions, on the coarser mesh of wavevectors.", "The remaining notes are on the crystal's structure and ground state.", "The gap in r²SCAN is typically 20 to 30% too narrow, by our tests."], "structure": {"cell": {"a": 5.051, "b": 5.078, "c": 5.267, "beta": 90.03}, "sites": [["Hf", "2a", 0.2324, 0, 0.032], ["Zr", "2a", 0.2341, 0.5011, 0.4687], ["O", "2a", 0.0367, 0.2498, 0.7327], ["O", "2a", 0.0386, 0.7501, 0.7709], ["O", "2a", 0.428, 0.1387, 0.3662], ["O", "2a", 0.4338, 0.6433, 0.133]], "relaxed_in": "r²SCAN", "starting_structure": "an ordered model of a disordered alloy, made by putting other elements into a structure from the Materials Project or the Crystallography Open Database and relaxing it with the learned potential PET-OMat"}, "values": {"drift_mobility_300K_cm2_per_V_s": 8.7, "drift_mobility_by_axis_300K_cm2_per_V_s": {"a": 3.2, "b": 7.5, "c": 15}, "weighted_mobility_300K_cm2_per_V_s": 36, "diffusion_coefficient_300K_cm2_per_s": 0.22, "momentum_relaxation_time_300K_fs": 10, "acoustic_branches_share_of_resistance_to_nearest_5_percent": 10, "conductivity_mass_300K_in_electron_masses": 2.1, "conductivity_mass_by_axis_300K_in_electron_masses": {"a": 6.8, "b": 2.5, "c": 1.2}, "density_of_states_mass_of_all_valleys_300K_in_electron_masses": 2.6, "effective_density_of_states_300K_1e19_per_cm3": 10, "modelled_seebeck_coefficient_at_1e18_per_cm3_300K_microvolt_per_K": 560, "modelled_highest_power_factor_300K_microwatt_per_cm_K2": 3.5, "electronic_permittivity": 4.6, "static_permittivity": 24.9, "highest_phonon_energy_meV": 98}, "ground_state": {"method": "r²SCAN", "program": "our DFT code", "energy_above_hull_meV_per_atom": 19, "magnetic_order": "none"}, "notes_on_the_results": {"notes": ["The holes lie in one valley at Γ.", "The permittivities are PBEsol's, with its gap widened by 1.71 eV, as much as HSE06 widens it between PBEsol's edges. With so large a part from the lattice, this calculation tends to overstate the static permittivity, sometimes twofold or more. 1/ε∞ − 1/ε₀, together with the polar phonons' energy, sets how strongly those of long wavelength scatter. The polar phonons that scatter most may lie below the highest. At shorter wavelengths the scattering keeps more of PBEsol's own screening.", "The Seebeck coefficient and the power factor are from a model with these carriers alone, in which the conductivity is a power of the energy, fitted to the Boltzmann equation's solution. The power factor is the highest within the doping that the model covers, at about 10²⁰ per cm³. The model leaves out scattering by dopants, screening by their carriers, and phonon drag. In our tests on 19 samples of seven crystals, within the doping that it covers, the model gave 0.3 to 1.4 times the measured Seebeck coefficients, and typically 0.8 times. It gave 1.2 to 6 times four measured power factors. Whether a crystal with so wide a gap can be doped that far isn't calculated. With a third as many wavevectors the power factor is 12% higher.", "With PBEsol's own bands (conductivity mass 2.2 mₑ) and electronic permittivity (5.3), the mobility would be about the same. With a third as many wavevectors for the carriers, the mobility is 4% higher. That is for the mean. The coarser mesh gives 3.6 along a, 7.6 along b and 16 along c.", "The holes are scattered so strongly that they may be trapped as polarons and hop. Their mobility would then be far lower than the one calculated."]}, "run_times": {"this_property": ["ABINIT, PBEsol search for band valleys with its ground state (12 atoms, bands with spin–orbit coupling): 74 min on 32 vCPUs (Intel Xeon).", "ABINIT, PBEsol DFPT electron–phonon coupling with its ground state and iterative Boltzmann mobilities (12 atoms, 3×3×3 q-mesh, k-meshes up to 10×16×24 near the band edge, bands with spin–orbit coupling): 11 h on 60 vCPUs (Intel Xeon)."]}}